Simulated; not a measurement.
{"step": "Co(CH2CHCH2)(CO)3* → Co(CH2CHCH2)(CO)2* + CO*", "covered_by": "I*, 8 in the cell, or 5.1 a nm²", "face": "CoSi(100)", "about": "Part of a network of reactions for the thermal atomic layer deposition of CoSi on itself. The slab was cut from the crystal at rev-vdW-DF2's lattice (a = 4.419 Å), and is 7.5 Å thick, with its lowest 50% of atoms held and Co and Si outermost. In rev-vdW-DF2 it had the lowest surface energy, by only 1 to 3%, of 29 endings of 6 low-index faces that aren't polar, each in its smallest cell, at chemical potentials midway between those of the film's equilibria with its two neighbouring solids. In rev-vdW-DF2's tests of this slab with Cl, CO and an adatom, a finer k-mesh than the energies' moved an energy of adsorption by up to 0.008 eV (0.5%), a wider cell (where the site was the same) by 0.005 eV (0.3%), and more held layers by 0.01 eV (0.7%), where the percentages are of those energies' mean size. The clean slab has no moment in rev-vdW-DF2, but r²SCAN+rVV10 has a magnetic state that is 20 meV an atom lower, which isn't used.", "method": "Plane-wave PAW DFT in our DFT code. rev-vdW-DF2 made the structures and vibrations, from starts that learned potentials proposed, and r²SCAN+rVV10, optB88-vdW and RPBE are single points on those structures. optB88-vdW is close kin to rev-vdW-DF2, so their agreement shows little. RPBE has no dispersion, so it binds large fragments too weakly, to the slab and to each other. A star marks what is adsorbed. Energies are electronic, with no zero-point energy unless they say so. PET-MAD ran with D3 dispersion. The slab is Co64Si64, with its lowest 64 atoms held, in a cell of 1.56 nm² by 27.5 Å, with a dipole correction. Its k-mesh is 2×2 shifted for structures and 2×2 shifted for energies, which are extrapolated from a Gaussian smearing of 0.2 eV. Each energy had a search for lower electronic states. rev-vdW-DF2's also tested for a magnet, and the other methods have spin only where it found one. In a bond or a structure the slab's atoms are marked (s) and the layer's (l), and z is from the slab's highest atom under the layer alone. Atoms count as bonded within 1.22 times the sum of their covalent radii plus 0.1 Å, and hollows of different stacking aren't told apart. Wavenumbers are with the slab held still, so by the reduced mass the stretch of a bond to one of its atoms is too low, by up to about half where that atom is much the lighter. The layer is held still too, so the stretch of a heavy atom's bond to one of its light atoms can be several times too low. The layer's copies are spectators, and whatever the equation names is added to them. Every structure has that same count, which stay whole on the slab but are arranged anew, and its energy is taken against the layer alone, as its own search arranged it, which needn't be the lowest way. What is added can squeeze the spectators into the rest of a small cell, which can cost more than on a wide face at this coverage. Only a metal atom that is added, bare or in a complex, may bond to spectators, and not if one of its ligands is their like. Any other bond to one counts as another species, and so as another step. Whether such a layer would form, or last at a process's temperature, isn't tested here. Each reactant and product is at its lowest found, in a cell of its own with the whole layer. But Co(CH2CHCH2)(CO)3* was sought by landing the free molecule, so a lower form may lie behind a barrier. A path may pass through such a form, and the values still count from the given one.", "the_layer_alone_in_rev-vdW-DF2": {"copies_by_their_bonds": {"I to 1 Co and 1 Si": 8}}, "search": "The learned potential PET-MAD began 18 scans and 40 guesses with the bonds half made, tried tops in 64 further arrangements of the spectators, and refined the lowest. DFT tried 2 of its lowest paths, and a lower one may exist. Moves between sites, of the spectators too, are taken to be faster than the step.", "known_errors": ["Against 15 barriers of small molecules on Ru, Rh, Ir and NiAl, derived from measurements (three are those of functionals that match molecular beams, one of them RPBE), the mean absolute error was 0.41 eV (46% of the mean size) in rev-vdW-DF2, 0.50 (55%) in r²SCAN+rVV10, 0.35 (39%) in optB88-vdW and 0.16 (18%) in RPBE. On average rev-vdW-DF2 put the 7 from the gas 0.56 eV (77%) too low, the 5 splittings on the surface 0.29 eV (31%) too low and the 3 recombinations 0.28 eV (22%) too high. In rev-vdW-DF2, 29 differences between them of over 0.2 eV (0.87 on average) were 58% off, and 86% had the right sign. So rev-vdW-DF2 missed our pass mark (0.2 eV and 25%, with differences under 50% off and 85% right in sign). RPBE met it. Trends between faces are barely tested. No measured case had a halogen, a precursor or a large ligand, or was on Mo or a silicide.", "In all 26 whole reactions that were checked against tabulated enthalpies (of metal halides, carbonyls and RuO₄), all four methods put the way from the gaseous precursor to the film too far uphill, by a mean 1.6 to 1.9 eV a molecule (47% to 57% of the mean size). Their spread doesn't show this error, and how it's shared among the steps is unknown.", "That check is of clean faces. Among spectators only two values were checked, water's binding among O on Ru and CO's barrier to burning among O on Rh (with 0.44 of a layer, against the measured 0.5), and the mean absolute error was 0.18 eV (20% of the mean size) in rev-vdW-DF2, 0.33 (37%) in r²SCAN+rVV10, 0.18 (21%) in optB88-vdW and 0.27 (30%) in RPBE. These are too few for a pass.", "A lower arrangement may exist. A fragment that is no step's reactant has seldom had such a start.", "Of 161 random states and tops on covered faces, a search twice as long from another seed found one lower by over 0.1 eV for 29 (18%), by 1.12 eV at most, and only a higher one for 25. It found one for 1 of the 2 that had none.", "In 14 random cases with no spin in the narrower cells, VASP's r²SCAN+rVV10 gave the saddles' heights over their two ends within 0.008 eV of this program's on average (1.0% of their mean size), and 0.04 eV at worst."], "outcome": "The top is a saddle that was converged on DFT's forces, with a negative curvature along its mode. DFT relaxations from its two sides gave the structures before and after it. Those could stop at 0.05 eV/Å, so either may be a shelf and no true minimum.", "top_above_the_reactants_eV": {"covered": {"rev-vdW-DF2": 1.71, "r²SCAN+rVV10": 1.77, "optB88-vdW": 1.72, "RPBE": 3.6, "range": "1.89 eV, 86% of their mean size (0.06 eV without RPBE)"}, "clean": {"rev-vdW-DF2": 0.36, "r²SCAN+rVV10": 0.41, "optB88-vdW": 0.27, "RPBE": 0.05}}, "top_above_the_free_molecule_eV": {"covered": {"rev-vdW-DF2": 1.33, "r²SCAN+rVV10": 1.32, "optB88-vdW": 1.18, "RPBE": 3.78, "range": "2.60 eV, 137% of their mean size (0.15 eV without RPBE)", "signs": "agree"}, "clean": {"rev-vdW-DF2": -1.65, "r²SCAN+rVV10": -1.93, "optB88-vdW": -1.68, "RPBE": -0.12}}, "rise_of_the_top_from_the_clean_face_eV": {"rev-vdW-DF2": 2.98, "r²SCAN+rVV10": 3.25, "optB88-vdW": 2.86, "RPBE": 3.91, "range": "1.05 eV, 32% of their mean size (0.39 eV without RPBE)", "signs": "agree"}, "rates": {"about": "By transition-state theory, at kT/h over the highest in free energy of the top and the two sides, with no tunnelling, diffusion or count of equivalent paths. Where two fragments meet, a constant is per site, and is to be multiplied by both coverages. The adsorbate's atoms vibrate harmonically on a rigid slab, with imaginary modes and those under 50 cm⁻¹ raised to that, which understates the entropy of what is loosely bound. They leave out the layer's own vibrations and the entropy of its arrangements. The products apart have no energy here, so no rise to them is counted.", "°C": [200, 300, 400], "forward": {"rev-vdW-DF2_zero_point_change_to_the_top_eV": 0.0, "rev-vdW-DF2_prefactor_over_the_top_at_300_°C_per_s": "2.8e+10", "log10_rate_constant_per_s": {"rev-vdW-DF2": [-7.8, -4.6, -2.4], "r²SCAN+rVV10": [-8.3, -5.1, -2.8], "optB88-vdW": [-7.8, -4.6, -2.4], "RPBE": [-27.9, -21.2, -16.5], "range": [20.1, 16.6, 14.1], "range_without_RPBE": [0.5, 0.5, 0.4]}}, "from_the_gas": {"about": "Of an ideal gas that is trapped at every collision, and then either leaves or takes this step, on 15 sites a nm². It assumes a free way to where the path begins, which may be a ready hole in the layer, so the real chance may be orders of magnitude lower.", "collisions_per_site_and_s_at_10_Pa": [6000.0, 5400.0, 5000.0], "log10_chance_per_collision_if_the_way_in_is_free": {"rev-vdW-DF2": [-21.5, -18.8, -16.9], "r²SCAN+rVV10": [-21.4, -18.8, -16.9], "optB88-vdW": [-19.9, -17.5, -15.8], "RPBE": [-47.6, -40.4, -35.3], "range": [27.7, 22.9, 19.5], "range_without_RPBE": [1.6, 1.3, 1.1]}}}, "in_rev-vdW-DF2": {"apart": {"Co(CH2CHCH2)(CO)3*": "it lies clear of the slab"}, "along_the_path": {"before": {"eV_against_the_top_on_the_structures_mesh": -0.97, "parting_Co1–C12_Å": 2.05, "bonded": "Co to 1 Co and 1 Si; C to 1 Co"}, "top": {"eV_against_the_top_on_the_structures_mesh": 0.0, "parting_Co1–C12_Å": 3.29, "bonded": "Co to 1 Si; C to 1 Co"}, "after": {"eV_against_the_top_on_the_structures_mesh": -0.28, "parting_Co1–C12_Å": 3.79, "bonded": "Co to 1 Si; C to 1 Co"}}, "at_the_top": {"bonds_to_the_slab_Å": {"Co1–Si(s)": [2.48], "C12–Co(s)": [1.76]}, "own_bonds_Å": {"Co1–C2": 2.14, "Co1–C5": 2.02, "C2–C5": 1.41, "Co1–C7": 2.15, "C5–C7": 1.4, "Co1–C10": 1.78, "C10–O11": 1.15, "C12–O13": 1.16, "Co1–C14": 1.76, "C14–O15": 1.15}, "bader_charge_e": -0.13, "bader_charges_e": {"Co1": 0.52, "C2": -0.13, "C5": -0.09, "C7": -0.09, "C10": 0.95, "O11": -1.12, "C12": 0.87, "O13": -1.13, "C14": 0.92, "O15": -1.14}, "work_function_eV": {"the_layer_alone": 5.25, "with_it": 4.96}, "wavenumbers_cm-1": "27i 55 74 80 91 98 115 134 142 159 175 184 298 340 352 374 399 406 422 438 453 473 507 518 554 749 782 905 931 942 990 1023 1193 1223 1379 1458 1501 1955 1970 1995 3033 3036 3104 3124 3132", "to_the_nearest_spectators_Å": ["H6–I(l) 2.52", "H6–I(l) 2.99", "O15–I(l) 3.14"], "structure_Å": "Co1 0.00 0.00 2.45; C2 1.22 -1.60 3.17; H3 1.90 -1.19 3.93; H4 1.68 -2.26 2.44; C5 -0.15 -1.75 3.45; H6 -0.76 -2.43 2.86; C7 -0.82 -0.82 4.26; H8 -0.29 -0.26 5.03; H9 -1.90 -0.89 4.36; C10 1.14 1.15 3.19; O11 1.81 1.73 3.93; C12 3.18 -0.01 1.59; O13 3.81 0.00 2.56; C14 -1.51 0.89 2.60; O15 -2.44 1.48 2.96; Si(s) 0.10 1.01 0.18; Co(s) 2.33 -0.09 0.05; I(l) -0.92 -4.83 2.12; I(l) -3.72 -2.87 2.72; I(l) -5.28 0.33 2.25"}}, "notes": ["Co(CH2CHCH2)(CO)3* is bound differently on the clean face (Co to 2 Co and 1 Si; C to 1 Co (×2); C to 1 Co and 1 Si; O to 1 Si), so the two faces' values are of unlike states.", "On the clean face, the Co–C distance is already 2.38 Å in the minimum before the saddle, which is past what counts as a bond.", "In RPBE the reactant lies above the free molecule at this structure, so barriers and rates from that state mean little there."], "doubts": ["Some of these results are doubtful; see the notes after them."], "notes_on_the_results": {"doubts": ["Co(CH2CHCH2)(CO)3* on the clean face has a moment, but r²SCAN+rVV10 would make the whole slab a magnet. So that method ran without spin, and its energy includes rev-vdW-DF2's change with spin, of -0.00 eV.", "In rev-vdW-DF2 2 of 6 starts of Co(CH2CHCH2)(CO)3* on the clean face didn't stay as they were. The lowest of those became Co(CH2CHCH2)(CO)2* + CO*, 0.00 eV below the given state, which may be short-lived."]}, "run_times": ["a search for a fragment's layers with the learned potential PET-MAD (144 atoms): 2,284 s on 16 vCPUs (AMD EPYC).", "anneals by molecular dynamics, and relaxations with a learned potential, and not DFT (136 atoms): 52 s on one shared H100.", "relaxations with a learned potential, and not DFT (136 atoms): 1 s on one shared H100.", "rev-vdW-DF2 relaxation of a slab in our DFT code, 4 runs (136 atoms): 80 to 215 s each on 16 vCPUs (AMD EPYC, Intel Xeon).", "rev-vdW-DF2 single point on a slab in our DFT code, with a search for lower electronic states, 4 runs (136 to 151 atoms): 56 to 979 s each on 16 vCPUs (AMD EPYC, Intel Xeon).", "a search for a fragment's poses with the learned potential PET-MAD (143 atoms): 3,067 s on 16 vCPUs (AMD EPYC).", "a search for a step's saddles with the learned potential PET-MAD, 2 runs (143 to 151 atoms): 4,190 to 4,440 s each on 16 vCPUs (AMD EPYC).", "a search for a fragment's poses among spectators with the learned potential PET-MAD (151 atoms): 1,588 s on 16 vCPUs (Intel Xeon).", "rev-vdW-DF2 search for a saddle and its ends in our DFT code, with the learned potential PET-MAD choosing the steps (151 atoms): 9,838 s on 16 vCPUs (Intel Xeon).", "r²SCAN+rVV10 single point on a slab in our DFT code, with a search for lower electronic states, 2 runs (136 to 151 atoms): 241 to 386 s each on 16 vCPUs (AMD EPYC, Intel Xeon).", "optB88-vdW single point on a slab in our DFT code, with a search for lower electronic states, 2 runs (136 to 151 atoms): 116 to 125 s each on 16 vCPUs (Intel Xeon).", "RPBE single point on a slab in our DFT code, with a search for lower electronic states, 2 runs (136 to 151 atoms): 56 to 70 s each on 16 vCPUs (AMD EPYC, Intel Xeon).", "rev-vdW-DF2 force constants of an adsorbate by finite differences in our DFT code, 3 runs (151 atoms): 1,277 to 1,725 s each on 16 vCPUs (AMD EPYC, Intel Xeon)."]}